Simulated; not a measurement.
{"formula": "SrLa3Fe4O12", "space_group": "Pm", "property": "magnetic moments under pressure", "method": {"name": "r²SCAN+U (U = 2.5 eV on Fe), from cells of slightly less and more volume with the shape and atoms relaxed, at 0 K", "program": "dft", "known_error": "In our tests of r²SCAN on three strongly magnetic metals, the net moment's fall with pressure was within 12% of the measured one in two of them, but three times too small in YFe₂, and in 29 crystals whose d ln m/d ln V was 1 or more, another meta-GGA found no magnetic order in half, and typically differed by a factor of two in the rest."}, "notes": ["The remaining notes are on the crystal's structure and ground state.", "r²SCAN+U can choose the wrong magnetic order, or give one to a crystal that really has none."], "caution": "The crystal's structure or ground state is in some doubt; see the notes after the results.", "values": {"log_moment_slope_with_log_volume": 0.15, "hydrostatic_bulk_modulus_GPa": 170}, "structure": {"cell": {"a": 5.54, "b": 7.851, "c": 5.522, "beta": 90.61}, "sites": [["Sr", "1a", -0.0003, 0, -0.0036], ["La", "1a", 0.4881, 0, 0.5014], ["La", "1b", 0.4932, 0.5, 0.4573], ["La", "1b", 0.987, 0.5, 0.9556], ["Fe", "2c", 0.4922, 0.2476, 0.9789], ["Fe", "2c", 0.9935, 0.248, 0.4768], ["O", "1a", 0.5502, 0, 0.9585], ["O", "1a", 0.9228, 0, 0.4787], ["O", "1b", 0.058, 0.5, 0.4777], ["O", "1b", 0.4232, 0.5, 0.9953], ["O", "2c", 0.2232, 0.2242, 0.7488], ["O", "2c", 0.2744, 0.2158, 0.26], ["O", "2c", 0.7206, 0.2925, 0.7051], ["O", "2c", 0.7661, 0.2863, 0.2047]], "relaxed_in": "r²SCAN+U (U = 2.5 eV on Fe)", "starting_structure": "a guess, made by putting other elements into another crystal's structure, and relaxing or resizing it with learned potentials"}, "ground_state": {"method": "r²SCAN+U", "program": "dft", "energy_above_hull_meV_per_atom": 11, "magnetic_order": "antiferromagnetic"}, "notes_on_the_results": {"notes": ["With 2% less and more volume (steps of 0.02 in ln V), and the shape and atoms relaxed, in the same magnetic order, the pressure changes by +3.56 and −3.25 GPa, which is a bulk modulus of 170 GPa. Each 1% of volume changes a by 0.26%, b by 0.35% and c by 0.39%, and the angles too.", "The integral of the spin density's size, which is 0.87 μB per atom, changes by −0.31% when squeezed and by +0.30% when stretched, so d ln m/d ln V is 0.15.", "The remaining notes are on the crystal's structure and ground state.", "The ground state's Fermi level lies about 0.4 eV below a gap of about 1.5 eV, with 2 holes between them for every 40 atoms. A functional without exact exchange, or a high symmetry, can spread out a carrier that the real crystal traps.", "The crystal comes out as a metal with its U, which suits insulators: a U favours moments, and an order of charges or orbitals that would open a gap can be missed."]}, "run_times": {"this_property": ["r²SCAN+U relaxation in a fixed cell, 9 runs (40 atoms, 200 k-points, spin-polarised): from 2.5 min to 8.6 min (both of those: 4 steps) on 16 vCPUs, summing to 45 min."]}}